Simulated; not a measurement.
{"formula": "Cs2CdMnBr6", "space_group": "R-3m", "property": "electric field gradients and quadrupole couplings", "method": {"name": "r²SCAN+U+rVV10 (U = 1.7 eV on Mn)", "program": "dft", "known_error": "In our tests on 74 crystals, none a known magnet or with a U, 83 quadrupole couplings lay typically 10% from the measured ones, but small ones can be far off, and in four salts with nearly degenerate d orbitals Fe's Mössbauer splittings were mostly 1.6 to 3 times too large."}, "notes": ["The gradients are for atoms at rest. Vzz is the tensor's principal value of largest size. A coupling is the size of eQVzz/h, for the isotope's tabulated quadrupole moment Q (Stone, IAEA, INDC(NDS)-0833, 2021). A site's number counts its element's sites in the structure's order.", "The gradients are those of the magnetic state, whose order, uneven filling of the orbitals or slight distortion can give a site a gradient or an asymmetry that the structure's symmetry forbids. Where it makes a site's atoms differ, the largest is given. An NQR line leaves out the hyperfine field of that order, which would split it.", "The remaining notes are on the crystal's structure and ground state.", "In our tests on five chlorides and bromides, the gap in r²SCAN with a U was up to 1.5 eV too narrow.", "r²SCAN+U+rVV10 can choose the wrong magnetic order, or give one to a crystal that really has none."], "values": {"sites": {"Cs1": {"Vzz_1e21_V_per_m2": 1.68, "asymmetry": 0.0, "isotope": "133Cs", "quadrupole_coupling_size_MHz": 0.139, "highest_NQR_line_MHz": 0.03}, "Cs2": {"Vzz_1e21_V_per_m2": 1.28, "asymmetry": 0.0, "isotope": "133Cs", "quadrupole_coupling_size_MHz": 0.106, "highest_NQR_line_MHz": 0.023}, "Cd": {"Vzz_1e21_V_per_m2": -0.49, "asymmetry": 0.07}, "Mn1": {"Vzz_1e21_V_per_m2": -0.083, "asymmetry": 0.08, "isotope": "55Mn", "quadrupole_coupling_size_MHz": 0.662, "highest_NQR_line_MHz": 0.198}, "Mn2": {"Vzz_1e21_V_per_m2": 0.102, "asymmetry": 0.01, "isotope": "55Mn", "quadrupole_coupling_size_MHz": 0.813, "highest_NQR_line_MHz": 0.244}, "Br1": {"Vzz_1e21_V_per_m2": -13.6, "asymmetry": 0.55, "Vzz_axis": "at right angles to c", "isotope": "79Br", "quadrupole_coupling_size_MHz": 101, "highest_NQR_line_MHz": 53.2}, "Br2": {"Vzz_1e21_V_per_m2": 24.4, "asymmetry": 0.01, "Vzz_axis": "along its bonds to Cd and Mn", "isotope": "79Br", "quadrupole_coupling_size_MHz": 182, "highest_NQR_line_MHz": 91.1}}}, "structure": {"cell": {"a": 7.66, "c": 38.475}, "sites": [["Cs", "6c", 0, 0, 0.1245], ["Cs", "6c", 0, 0, 0.2915], ["Cd", "6c", 0, 0, 0.4142], ["Mn", "3a", 0, 0, 0], ["Mn", "3b", 0, 0, 0.5], ["Br", "18h", 0.1645, 0.8355, 0.4585], ["Br", "18h", 0.1635, 0.8365, 0.0403]], "relaxed_in": "r²SCAN+U+rVV10 (U = 1.7 eV on Mn)", "starting_structure": "a calculated one from the Alexandria database"}, "ground_state": {"method": "r²SCAN+U+rVV10", "program": "dft", "energy_above_hull_meV_per_atom": 11, "magnetic_order": "antiferromagnetic"}, "notes_on_the_results": {"notes": ["By Löwdin's projections, Br1's p orbital along the axis of Vzz holds 1.89 electrons, and the two across it 1.82 each on average; Br2's p orbital along the axis of Vzz holds 1.78 electrons, and the two across it 1.89 each on average. These counts move charge from anions to cations, so they compare only between sites with like neighbours, and to about 0.03 electron. In our tests an imbalance of under 0.2 electron followed the gradient poorly."]}, "run_times": {"this_property": ["r²SCAN+U+rVV10 single point with electric field gradients (40 atoms, 32 k-points, spin-polarised): 65 s on 16 vCPUs (Intel Xeon).", "r²SCAN+U+rVV10 single point (40 atoms, 32 k-points, spin-polarised): 2.4 min on 16 vCPUs (Intel Xeon).", "Together these used 56 vCPU-minutes."]}}